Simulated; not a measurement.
{"material": "amorphous Si₇₅La₁₁Mg₈K₆ oxide", "nominal_atomic_percent": {"K": 2.16, "La": 3.96, "Mg": 2.88, "O": 63.96, "Si": 27.03}, "how_its_cells_were_made": "The learned potential PET-MAD-S 1.6 cooled 6 melts of about 100 atoms (starting temperature 3900 to 4400 K) at 85 to 97 K/ps, with its pressure corrected to DFT's, to 45% of their starting temperature, and then to 300 K in a few ps. VASP, in r²SCAN+rVV10 without spin, then relaxed each glass's atoms and volume at 0 K. Springs kept the hot anions from pairing. So fast a quench leaves more disorder than a real glass has, and the composition may really crystallise or unmix.", "cell": "Number 1 of 6. One cell's values scatter about the glass's.", "atoms_in_the_cell": {"K": 2, "La": 4, "Mg": 3, "O": 64, "Si": 27}, "structure": {"method": "A learned potential's quench, last relaxed in r²SCAN+rVV10 by our DFT code.", "cubic_cell_side_angstrom": 11.26, "positions_angstrom": {"K": [[11.03, 9.28, 4.57], [5.09, 1.45, 8.28]], "La": [[8.25, 3.28, 6.3], [4.27, 5.89, 1.32], [8.59, 5.79, 9.13], [8.98, 1.16, 2.6]], "Mg": [[6.09, 2.38, 2.77], [6.28, 6.37, 3.94], [7.63, 9.26, 2.98]], "O": [[3.12, 1.59, 1.29], [6.98, 10.17, 10.85], [7.73, 3.25, 2.12], [7.79, 7.65, 4.13], [8.45, 3.26, 8.8], [2.86, 0.61, 5.18], [4.89, 3.79, 3.33], [3.12, 7.93, 8.4], [1.04, 5.93, 6.25], [9.41, 9.79, 2.39], [10.49, 9.62, 11.25], [2.97, 5.08, 4.65], [2.65, 1.22, 9.95], [4.35, 6.6, 10.43], [1.2, 9.15, 6.86], [5.44, 8.71, 9.18], [3.79, 9.73, 3.99], [7.0, 1.92, 4.53], [10.03, 10.24, 7.12], [3.89, 2.93, 5.69], [10.2, 4.26, 6.43], [4.62, 7.17, 3.45], [0.43, 2.43, 9.18], [0.5, 5.76, 1.48], [7.75, 7.73, 9.94], [6.66, 0.8, 1.6], [7.62, 9.83, 8.31], [9.13, 5.26, 1.16], [7.12, 1.48, 10.34], [6.62, 5.7, 2.02], [1.2, 2.74, 5.49], [5.44, 5.2, 5.45], [0.08, 4.65, 3.85], [7.83, 10.75, 4.21], [8.37, 5.17, 3.84], [1.41, 6.91, 3.78], [10.87, 0.48, 1.59], [7.55, 5.62, 6.96], [2.59, 10.45, 0.31], [1.4, 2.6, 3.0], [3.7, 9.86, 6.67], [10.74, 4.53, 10.54], [0.85, 2.69, 0.5], [0.84, 9.43, 2.05], [1.43, 8.16, 11.12], [5.98, 3.67, 7.48], [2.99, 7.53, 5.79], [4.85, 0.43, 10.92], [10.35, 7.0, 10.87], [10.17, 6.95, 3.1], [0.84, 11.16, 8.52], [2.84, 4.2, 1.33], [9.13, 0.71, 8.82], [9.88, 6.75, 5.6], [10.18, 2.31, 4.2], [5.16, 6.32, 7.92], [2.44, 1.76, 7.51], [3.3, 8.39, 1.74], [10.43, 6.29, 8.1], [9.64, 2.19, 10.9], [5.46, 0.0, 5.48], [11.12, 8.72, 9.0], [7.83, 0.56, 6.61], [5.82, 9.23, 2.34]], "Si": [[6.99, 0.43, 5.15], [4.47, 8.69, 2.92], [6.42, 0.36, 0.08], [2.07, 2.83, 1.55], [8.64, 10.91, 7.72], [2.06, 9.11, 1.02], [3.29, 0.59, 0.03], [2.13, 6.34, 5.15], [0.34, 3.05, 4.14], [4.53, 7.35, 9.05], [10.53, 5.63, 0.45], [0.26, 6.04, 3.06], [10.72, 5.75, 6.64], [9.03, 6.65, 4.24], [5.98, 5.2, 7.07], [2.57, 2.03, 5.92], [0.16, 9.84, 7.9], [4.31, 4.19, 4.75], [8.54, 1.95, 9.7], [10.69, 10.17, 1.51], [3.96, 10.67, 5.28], [2.75, 8.59, 6.99], [6.97, 9.06, 9.63], [7.94, 4.82, 2.22], [11.18, 8.36, 10.55], [1.55, 1.33, 8.78], [11.07, 2.92, 10.6]]}}, "density": {"method": "The volume that VASP's r²SCAN+rVV10 gave after the learned potential's quench.", "known_error": "It was 4% from the measured density (root mean square) in 45 oxide glasses and dense films.", "g_per_cm3": 2.89}, "thermal_conductivity": {"method": "Calculated by the harmonic theory of Allen and Feldman, in r²SCAN+rVV10 without spin, by our plane-wave PAW DFT code. That relaxed the cell's atoms again at its volume, to 0.003 eV/Å, and found its force constants by perturbation theory, at 500 eV and Γ. They were interpolated to 4×4×4 wavevectors, with the long-ranged forces of the Born charges. A mode's diffusivity sums its couplings to the others by the heat flux, and we gave that sum's delta function a Gaussian's standard deviation of 1.4 meV, which is four spacings of the lower half of the modes. The modes have Bose–Einstein statistics, and the structure is frozen at every temperature. Anharmonicity, the long free paths of sound waves, any electrons' heat and a film's interfaces are left out.", "known_error": "It usually reads low, and it failed its check on films. For about 55 bulk oxide glasses at room temperature, it gave a median 0.8 of the measured value, and 0.65 to 1.1 for eight in ten. About a quarter of those were measured as diffusivities, which we multiplied by our own heat capacities. For 19 oxide and nitride films the median was 0.8 too, but that range was 0.5 to 1.6, and it predicted the changes between one laboratory's films no better than assuming none. In–Zn and In–Ga–Zn oxides read 0.45 to 0.75, and no oxide of Hf or Zr could be checked. Other temperatures are nearly unchecked, and the cold values can be much lower still, as Si₃N₄'s was at 100 K.", "at_300_k_w_per_m_k": 0.792, "along_x_y_and_z_at_300_k_w_per_m_k": [0.873, 0.783, 0.72], "by_temperature_w_per_m_k": {"100 K": 0.407, "150 K": 0.559, "200 K": 0.663, "250 K": 0.737, "300 K": 0.792, "400 K": 0.867, "500 K": 0.914, "600 K": 0.944}}, "dielectric_response": {"method": "Perturbation theory in r²SCAN+rVV10 by our DFT code, on a shifted 2×2×2 mesh, with the ions' part from the harmonic modes at Γ. One soft mode can dominate that part in a cell.", "known_error": "These weren't themselves checked against measurements. In 356 oxide cells both constants were a median 2% above those of a method in VASP, whose static constant erred by about 25% against measured oxides. That one was 1.6 to 1.8 times too high for five of nine films with much La or Zr, and only 0.4 to 0.6 of the four highest measured constants, those of Nb₂O₅, SrTa₂O₆, LaLuO₃ and a bismuth borate.", "electronic_dielectric_constant": 2.46, "static_dielectric_constant": 6.05, "mean_born_charges_e": {"K": 1.22, "La": 3.71, "Mg": 1.97, "O": -1.74, "Si": 3.26}}, "run_times": ["r²SCAN+rVV10 relaxation, perturbation theory with a field and Allen–Feldman sums in our DFT code (100 atoms): 460 s on 16 vCPUs (AMD EPYC)."]}